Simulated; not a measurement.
{"formula": "SrPdAl11", "space_group": "C2/m", "property": "Bader charges", "method": {"name": "r²SCAN, with Bader's analysis of the density", "program": "our DFT code", "known_error": "In our tests on over 100 crystals, our DFT code's and VASP's mean charges of an element differed by 0.01 e in the median, and by about 0.3 e at most, in perchlorates, where our DFT code's match a calculation with all the electrons."}, "notes": ["Sites are numbered by element in the order of the structure's list, and are given only where an element's atoms differ by 0.05 e or more.", "A Bader charge is not an oxidation state: in a salt it's usually smaller, and in an alloy it also counts how the atoms share the space.", "Our own script averages the atoms' charges, and gives any maximum of the density on a bond between two like atoms of a non-metal or metalloid to those atoms.", "Electrons between the atoms, as in an electride, count as an atom's unless the density has a maximum there."], "values": {"mean_charges_e": {"Sr": 1.27, "Pd": -2.6, "Al": 0.12}, "charges_of_unlike_sites_e": {"Al1": 0.41, "Al2": -0.07, "Al3": 0.01, "Al4": 0.25}, "mean_basin_volumes_Å3": {"Sr": 18.2, "Pd": 27.7, "Al": 16.7}}, "structure": {"cell": {"a": 5.21, "b": 12.895, "c": 7.245, "beta": 109.6}, "sites": [["Sr", "2a", 0, 0, 0], ["Pd", "2d", 0, 0.5, 0.5], ["Al", "2c", 0, 0, 0.5], ["Al", "4e", 0.25, 0.25, 0], ["Al", "8j", 0.1114, 0.3881, 0.2325], ["Al", "8j", 0.1725, 0.178, 0.3566]], "relaxed_in": "r²SCAN", "starting_structure": "a calculated one from the Alexandria database"}, "ground_state": {"method": "r²SCAN", "program": "our DFT code", "energy_above_hull_meV_per_atom": 53, "magnetic_order": "none"}, "run_times": {"this_property": ["Our DFT code, r²SCAN single point with Bader charges (13 atoms, 384 k-points): 13 s on 16 vCPUs (AMD EPYC)."]}}